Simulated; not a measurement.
{"formula": "Ra2BiTaO6", "space_group": "C2/m", "property": "effective masses", "method": {"name": "r²SCAN without spin–orbit coupling or phonons, as the bare bands' conductivity masses, averaged over each edge's carriers at 300 K", "program": "The DFT code and BoltzTraP2 26.3.1", "known_error": "Without spin–orbit coupling, masses in compounds of Tl, Pb, Bi, Po or At can be far off, and in our tests on two lead chalcogenides were about four times the measured ones or more."}, "notes": ["A carrier's mass is the harmonic mean over directions.", "The distance to the next band is the least at one k-point, among the states within 0.1 eV of the edge.", "Spin–orbit coupling on its heavy atoms can change the masses markedly.", "Coordinates of k are in the reciprocal axes of the conventional cell.", "The remaining notes are on the crystal's structure and ground state.", "Nearly all the compounds of Ra from which the hull is built are copies of like elements' compounds, so a missing competing phase is likelier than usual.", "With spin–orbit coupling a gap in r²SCAN is usually too narrow, so it needn't be nearer the real one than the gap without."], "structure": {"cell": {"a": 10.621, "b": 6.13, "c": 6.142, "beta": 125.31}, "sites": [["Ra", "4i", 0.2499, 0, 0.7496], ["Bi", "2a", 0, 0, 0], ["Ta", "2d", 0, 0.5, 0.5], ["O", "4i", 0.2702, 0, 0.2466], ["O", "8j", 0.012, 0.2698, 0.2826]], "relaxed_in": "r²SCAN", "starting_structure": "a guess, made by putting other elements into another crystal's structure, with its cell estimated from like compounds, by learned potentials and a fit to DFT's volumes"}, "values": {"electron_mass_mₑ": 0.77, "electron_masses_by_direction_mₑ": {"at 14° from the normal to the bc plane": 0.67, "at 14° from c": 0.82, "along b": 0.85}, "electron_density_of_states_mass_mₑ": 1.5, "effective_density_of_conduction_states_at_300_K_per_cm3": 4.8e+19, "conduction_bottom_at": "zone-boundary point k = (0, 0, 0.5)", "distance_to_the_next_conduction_band_eV": 0.12, "hole_mass_mₑ": 0.4, "hole_masses_by_direction_mₑ": {"at 8° from c": 0.39, "at 8° from the normal to the bc plane": 0.4, "along b": 0.41}, "hole_density_of_states_mass_mₑ": 0.95, "effective_density_of_valence_states_at_300_K_per_cm3": 2.3e+19, "valence_top_at": "zone-boundary point k = (0.5, 0.5, 0)", "distance_to_the_next_valence_band_eV": 1.49}, "ground_state": {"method": "r²SCAN", "program": "dft", "energy_above_hull_meV_per_atom": 0, "magnetic_order": "none"}, "notes_on_the_results": {"notes": ["The valence band comes within 0.02 eV of its top at the zone-boundary point k = (0, 0, 0.5) too.", "The remaining notes are on the crystal's structure and ground state.", "Without spin–orbit coupling, a wide gap in r²SCAN of an oxide of Bi is typically within about 10% of the measured edge of absorption."]}, "run_times": {"this_property": ["r²SCAN single point with band energies (10 atoms, 60 k-points, bands at 88 k-points): 45 s on 4 vCPUs (Intel Xeon).", "r²SCAN single point with band energies, 4 runs (10 atoms, 60 k-points): from 8 s (bands at 237 k-points) to 27 s (bands at 320 k-points) on 16 vCPUs, summing to 59 s.", "BoltzTraP2, band interpolation and Boltzmann transport (10 atoms, 4 bands, 572 irreducible k-points): 7 s on 4 vCPUs (Intel Xeon).", "Together these used 19 vCPU-minutes."]}}